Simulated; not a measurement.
{"formula": "TaNb2Ge", "space_group": "I-4", "property": "Bader charges", "method": {"name": "r²SCAN, with Bader's analysis of the density", "program": "our DFT code", "known_error": "In our tests on over 100 crystals, our DFT code's and VASP's mean charges of an element differed by 0.01 e in the median, and by about 0.3 e at most, in perchlorates, where our DFT code's match a calculation with all the electrons."}, "notes": ["Sites are numbered by element in the order of the structure's list, and are given only where an element's atoms differ by 0.05 e or more.", "A Bader charge is not an oxidation state: in a salt it's usually smaller, and in an alloy it also counts how the atoms share the space.", "Our own script averages the atoms' charges, and gives any maximum of the density on a bond between two like atoms of a non-metal or metalloid to those atoms.", "Electrons between the atoms, as in an electride, count as an atom's unless the density has a maximum there.", "The values leave out spin–orbit coupling."], "structure": {"cell": {"a": 10.36, "c": 5.197}, "sites": [["Ta", "8g", 0.193, 0.2159, 0.2407], ["Nb", "8g", 0.0132, 0.6452, 0.9844], ["Nb", "8g", 0.0819, 0.0967, 0.767], ["Ge", "8g", 0.0254, 0.7089, 0.4823]], "relaxed_in": "r²SCAN", "starting_structure": "a calculated one from the Alexandria database"}, "values": {"mean_charges_e": {"Ta": 0.33, "Nb": 0.56, "Ge": -1.45}, "charges_of_unlike_sites_e": {"Nb1": 0.67, "Nb2": 0.45}, "mean_basin_volumes_Å3": {"Ta": 17.9, "Nb": 16.5, "Ge": 18.9}}, "ground_state": {"method": "r²SCAN", "program": "our DFT code", "energy_above_hull_meV_per_atom": 46, "magnetic_order": "none"}, "run_times": {"this_property": ["Our DFT code, r²SCAN single point with Bader charges (16 atoms, 320 k-points): 45 s on 16 vCPUs (Intel Xeon)."]}}